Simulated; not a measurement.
{"formula": "LaAuO", "space_group": "P4/nmm", "property": "dielectric response", "method": {"name": "r²SCAN perturbation theory, at 0 K", "program": "dft"}, "notes": ["In our tests on crystals that have gaps under 1.5 eV and no Pb or Bi, the electronic permittivity was up to 40% off.", "The indices and the reflectance, at normal incidence, hold well below the gap and above the vibrations, and the polarisability is by Clausius and Mossotti's relation. A single permittivity is a mean over directions, and the single index and the reflectance follow from the mean electronic permittivity. The principal indices are listed lowest first, and the birefringence is their spread.", "Tensors have x along a and y in the plane of a and b, and a Born tensor is that of the atom at its site's listed position, with a row for each direction of the field.", "The listed frequencies are harmonic, at Γ and transverse, with each degenerate set given once. Stability away from Γ wasn't calculated.", "The values leave out spin–orbit coupling."], "caution": "Some of these results are doubtful; see the notes after them.", "structure": {"origin_choice": 2, "cell": {"a": 4.05, "c": 7.562}, "sites": [["La", "2c", 0.25, 0.25, 0.1633], ["Au", "2c", 0.25, 0.25, 0.587], ["O", "2a", 0.75, 0.25, 0]], "relaxed_in": "r²SCAN", "starting_structure": "a calculated one, made by putting other elements into a structure from the Materials Project or the Crystallography Open Database and relaxing it with the learned potential PET-OMat"}, "values": {"static_permittivity": 24.2, "electronic_permittivity": 12.4, "ionic_permittivity": 11.8, "refractive_index": 3.52, "principal_refractive_indices": [2.761, 3.84, 3.84], "birefringence": 1.078, "reflectance_below_the_gap": 0.311, "electronic_polarisability_Å3_per_formula_unit": 11.7, "static_permittivity_tensor": [[26.8, 0, 0], [0, 26.8, 0], [0, 0, 19.0]], "electronic_permittivity_tensor": [[14.7, 0, 0], [0, 14.7, 0], [0, 0, 7.62]], "born_charges_e": [{"site": "La", "mean": 4.73, "tensor": [[4.45, 0, 0], [0, 4.45, 0], [0, 0, 5.28]]}, {"site": "Au", "mean": -1.21, "tensor": [[-1.15, 0, 0], [0, -1.15, 0], [0, 0, -1.32]]}, {"site": "O", "mean": -3.52, "tensor": [[-3.3, 0, 0], [0, -3.3, 0], [0, 0, -3.96]]}], "infrared_active_frequencies_cm-1": [51, 93, 308, 404], "permittivity_that_each_adds": [3.54, 1.96, 4.53, 1.82], "other_optical_frequencies_cm-1": [40, 67, 122, 199, 289, 437], "highest_polar_longitudinal_frequency_cm-1": 532}, "ground_state": {"method": "r²SCAN", "program": "dft", "energy_above_hull_meV_per_atom": 0, "magnetic_order": "none"}, "notes_on_the_results": {"notes": ["The k-mesh may be coarse for the vibrations. It wasn't refined further, since a small error in their forces would change the static permittivity by under 4%.", "The least direct gap is only 1.00 eV in r²SCAN, whose gaps are usually too narrow, so the electronic permittivity and the figures that grow with it may be too large. In our tests r²SCAN's ε∞ was 7% above measurement in GaAs, but 29% in Cu₂O, whose band edge has d states.", "Of the 11.8 that the ions add to the mean permittivity, 4.53 comes from the vibration at 308 cm⁻¹ (kinetic energy 90% O), 3.54 from that at 51 cm⁻¹ (51% La and 44% Au) and 1.96 from that at 93 cm⁻¹ (54% La and 44% Au). The polar vibrations' mean frequency, weighted by what each adds and taken over inverse squares, is 85 cm⁻¹.", "The lowest optical vibration's kinetic energy is 99% Au, and the highest one's 100% O.", "The structure's symmetry forbids piezoelectricity.", "The remaining notes are on the crystal's structure and ground state.", "In r²SCAN, a gap as narrow as this crystal's is often half the real one, or less."], "on_the_method": {"known_error": "In our tests against measurements, in r²SCAN, electronic permittivities over 5, in transition metals' compounds, were typically 16% too high (12 crystals), and static ones from 20 to 40 were 16% off (20, mostly measured at room temperature)."}}, "run_times": {"this_property": ["r²SCAN DFPT Γ-point phonons, permittivity and Born charges with their ground state (6 atoms, 192 k-points, 1,183-point k-mesh for the density and further k-points of its own for the field's response): 78 s on 4 vCPUs (Intel Xeon 6975P-C)."]}}